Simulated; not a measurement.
{"formula": "Cs2(N3)Br", "space_group": "P4/mbm", "property": "orbital make-up of the electronic states", "method": {"name": "r²SCAN+rVV10, with Löwdin's projections of the states", "program": "our DFT code", "known_error": "In our tests on 61 crystals, our DFT code and VASP agreed within 0.05 eV on a centre and 1 point on a share nine times in ten, but another choice of orbitals often changes a share by 10 to 60% of itself, and typically moves a centre by 0.1 eV, or by 0.3 for an early metal's d and 0.7 for a metal's p."}, "notes": ["Our DFT code projects the states on free atoms' orbitals, made orthogonal by Löwdin's method, and our own script averages over energy, so counts and shares are approximate.", "A shell's centre is the mean energy of the middle 80% of its filled states, over all its element's atoms, and its marks are the means around their 10% and 90% points. Its count includes its share of the bonds, so a formally empty shell has one too.", "What a shell has below the lowest energy that is counted, as in the 2s bands of N, O and F, is left out, so its count can be short.", "Energies are from the valence-band top, and states are counted down to −12 eV, or −17 for Cs 5p. A shell may have gaps between its marks, so its centre is a mean and needn't be a level. Weight in a distant band can pull a mark far out, and the centre too.", "The shares of the highest filled and the lowest empty state are means over any states that are degenerate with them. Those within 0.3 eV can differ, since a flatter band nearby can outweigh that state.", "The empty d shell of Cs isn't projected on, so the other atoms' shares take in part of that weight.", "These states are calculated without spin–orbit coupling, which would split Br 4p and Cs 5p.", "The remaining notes are on the crystal's structure and ground state.", "r²SCAN makes azides too stable beside N₂. So an azide can seem stable though the real one would release energy by giving off N₂.", "The gap in r²SCAN+rVV10 is typically 20 to 30% too narrow, by our tests."], "caution": "Some of these results are doubtful; see the notes after them.", "values": {"filled_shells": {"Cs 5p": {"electrons_per_atom": 6.0, "centre_eV": -7.21, "lower_mark_eV": -7.8, "upper_mark_eV": -6.3}, "N 2p": {"electrons_per_atom": 3.3, "centre_eV": -3.89, "lower_mark_eV": -7.3, "upper_mark_eV": -0.2}, "Br 4p": {"electrons_per_atom": 5.8, "centre_eV": -1.26, "lower_mark_eV": -1.5, "upper_mark_eV": -1.0}}, "shares_within_0.3_eV_of_the_valence_band_top_percent": {"N 2p": 95, "Br 4p": 1, "the rest": 3}, "shares_within_0.3_eV_of_the_conduction_band_bottom_percent": {"N 2p": 38, "the rest": 62}, "shares_of_the_highest_filled_state_percent": {"N 2p": 99, "the rest": 1}, "shares_of_the_lowest_empty_state_percent": {"N 2p": 37, "the rest": 63}}, "structure": {"cell": {"a": 6.266, "c": 8.15}, "sites": [["Cs", "4e", 0, 0, 0.2462], ["N", "2c", 0, 0.5, 0.5], ["N", "4h", 0.1329, 0.6329, 0.5], ["Br", "2d", 0, 0.5, 0]], "relaxed_in": "r²SCAN+rVV10", "starting_structure": "a calculated one from the Materials Cloud three-dimensional crystals database, as copied in the data set Massive Atomic Diversity"}, "ground_state": {"method": "r²SCAN+rVV10", "program": "our DFT code", "energy_above_hull_meV_per_atom": 0, "magnetic_order": "none"}, "notes_on_the_results": {"notes": ["The highest energy at which Cs 5p holds most of the states is −6.65 eV, with no empty range between that and the next filled states.", "The rest of the states lies in shells that aren't named, such as most elements' outer s, or in no orbital, as between the atoms. At the conduction-band bottom it is so large that the named shells are a poor description. Most metals' empty p shells aren't projected on, so their neighbours' counts and shares take in part of that weight."]}, "run_times": {"this_property": ["Our DFT code, r²SCAN+rVV10 single point with density of states (12 atoms, 48 k-points, 567-point k-mesh for the density of states): 8 s on 16 vCPUs (AMD EPYC)."]}}